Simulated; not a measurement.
{"formula": "MnFeF5·2H2O", "space_group": "Imma", "property": "magnetic ordering temperature, exchange couplings and magnons", "method": {"name": "r²SCAN+U (U = 1.7 eV on Mn and 2.5 eV on Fe) fit to collinear orders' energies, with a classical Monte Carlo", "program": "The DFT code and UppASD 6.0.2", "known_error": "On oxides and fluorides with a U it was mostly too low, and came within a quarter of the measured ordering temperature for 7 of 9 in our first test but only 1 of 11 in a second, where it gave 0.1 to 2 times the measured one, and it was far too high for a ferromagnetic iodide."}, "notes": ["These values belong to the calculated collinear order, which may well not be the real one, and another order would have others.", "The couplings are from the energies of collinear orders, with the relaxed crystal held. 23 runs were made, in cells of up to 52 atoms. The k-meshes have 18 to 45 points.", "The model leaves out anisotropy, which can hold a collinear order against a small gain.", "The Curie–Weiss temperature is much rougher than an ordering temperature, and can have the wrong sign where couplings compete.", "A coupling's neighbours are the number of such pairs that an atom of its first site has, on average.", "With the same couplings, quantum spins S would have mean-field and Curie–Weiss temperatures (S + 1)/S times as large as these classical ones.", "With a U the couplings and magnons may still be too strong. Classical spins order too low, which can hide that in the temperature.", "The remaining notes are on the crystal's structure and ground state.", "In our tests on five chlorides and bromides, the gap in r²SCAN with a U was up to 1.5 eV too narrow. We have tested no fluoride, whose gap may be several eV too narrow.", "r²SCAN+U can choose the wrong magnetic order, or give one to a crystal that really has none."], "caution": "Some of these results are doubtful; see the notes after them.", "structure": {"cell": {"a": 7.58, "b": 10.953, "c": 6.614}, "sites": [["Mn", "4a", 0, 0, 0], ["Fe", "4c", 0.25, 0.25, 0.25], ["O", "8h", 0, 0.0678, 0.6948], ["H", "16j", 0.1024, 0.0897, 0.6142], ["F", "4e", 0, 0.25, 0.3269], ["F", "16j", 0.2085, 0.1243, 0.0504]], "relaxed_in": "r²SCAN+U (U = 1.7 eV on Mn and 2.5 eV on Fe)", "starting_structure": "a measured one from the Crystallography Open Database"}, "values": {"curie_temperature_K": null, "mean_field_temperature_K": null, "curie_weiss_temperature_K": -365, "model_keeps_the_order": false, "magnon_bandwidth_meV": null, "mean_spins_with_what_they_induce_μB": {"Mn": 5.0, "Fe": 5.0}, "chief_couplings": [{"pair": "Mn–Fe", "distance_Å": 3.72, "neighbours": 4, "spins": "opposed", "J_meV": -17.0}, {"pair": "Mn–Fe", "distance_Å": 5.97, "neighbours": 4, "spins": "opposed", "J_meV": -0.2}, {"pair": "Mn–Fe", "distance_Å": 6.52, "neighbours": 4, "spins": "opposed", "J_meV": -0.3}, {"pair": "Fe–Fe", "distance_Å": 3.79, "neighbours": 2, "spins": "parallel", "J_meV": -21.0}, {"pair": "Fe–Fe", "distance_Å": 6.4, "neighbours": 4, "spins": "parallel", "J_meV": -0.49}, {"pair": "Fe–Fe", "distance_Å": 6.61, "neighbours": 2, "spins": "parallel", "J_meV": -0.06}, {"pair": "Fe–Fe", "distance_Å": 7.44, "neighbours": 4, "spins": "parallel", "J_meV": -0.3}, {"pair": "Fe–Fe", "distance_Å": 7.44, "neighbours": 4, "spins": "parallel", "J_meV": -0.08}, {"pair": "Mn–Mn", "distance_Å": 5.03, "neighbours": 4, "spins": "parallel", "J_meV": -0.28}, {"pair": "Mn–Mn", "distance_Å": 5.48, "neighbours": 2, "spins": "parallel", "J_meV": -0.5}, {"pair": "Mn–Mn", "distance_Å": 7.44, "neighbours": 4, "spins": "parallel", "J_meV": -0.27}]}, "measured": ["Measured: Curie-Weiss temperature -267 K (powder, magnetic susceptibility)."], "ground_state": {"method": "r²SCAN+U", "program": "dft", "energy_above_hull_meV_per_atom": 0, "magnetic_order": "ferrimagnetic"}, "notes_on_the_results": {"notes": ["They are fitted to E = −Σ J e·e over pairs of unit vectors, so a positive J favours parallel spins. There are 13 couplings, out to 7.4 Å, which take in those of longer bonds. Of the couplings, 2 are too small to tell from none, and taken as none. The fit misses the energies by 0.02 meV per spin, where those energies span 70 meV per spin.", "All of one atom's couplings add up to: Mn +66.7, Fe +24.4 meV. In such a sum each counts as positive where it favours this order. In the model, parallel spins lie 70 meV per spin above this order, with the structure held.", "Cooled in UppASD, the model ends in a spiral or canted state, 0.90 meV per spin below this order. That gain is 3.8% of the cooled state's energy. In that state the Mn–Fe pairs at 3.72 Å that are opposed in this order have a mean cosine of −0.80, and the Fe–Fe pairs at 3.79 Å that are parallel in this order have a mean cosine of +0.27.", "In a classical Monte Carlo (UppASD) the cooled state orders at 76 K, against 188 K in mean field. Since that state isn't the collinear order that was calculated, neither of its temperatures is given as a value.", "The remaining notes are on the crystal's structure and ground state.", "A non-collinear magnetic order, of which none was calculated, is likely to be lower."]}, "run_times": {"this_property": ["r²SCAN+U single point, 2 runs (26 atoms, 45 k-points, spin-polarised): 20 to 21 s each on 4 vCPUs (AMD EPYC).", "r²SCAN+U single point, 21 runs (spin-polarised): from 7 s (26 atoms, 45 k-points) to 22 s (52 atoms, 24 k-points) on 16 vCPUs (AMD EPYC), summing to 5.2 min.", "UppASD, classical Heisenberg Monte Carlo temperature scan with the model's ground state (4 spins and 50 couplings per cell, supercells of some thousands of spins): 30 s on 16 vCPUs (Intel Xeon).", "Together these used 94 vCPU-minutes."]}}